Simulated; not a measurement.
{"formula": "Sc5Zn3", "space_group": "P4/mmm", "property": "relaxed structure and formation energy", "method": {"name": "r²SCAN", "program": "dft", "known_error": "On alloys and other crystals with few anions or none in our tests, it missed measured formation enthalpies by 0.05 eV per atom and volumes by 1.5% on average. Its competing phases and elements may have used any of our builds. Put on one zero, their energies agreed within 0.13 meV per atom in nine of ten, but about one magnetic run in fifty ended in another state."}, "notes": ["A learned potential took the relaxation's first steps, and DFT finished it. No distortion of lower symmetry was looked for, except any that an order of spins or orbitals brings, so the crystal may be unstable against one.", "The hull is built from a list of measured and predicted phases of these elements, in the same method. Most of those were relaxed by a learned potential and then loosely by DFT, which in a few left the potential's cell as it was.", "In our tests the cohesive energies of 22 transition metals missed by 0.4 eV per atom on average, and a compound carries its elements' errors in proportion.", "The states at the Fermi level are averaged over about 0.1 eV.", "A label such as Sc1 counts that element's sites, in the structure's order.", "The formation energy is relative to hcp Sc (ferromagnetic in r²SCAN, unlike the real metal; the moments lower that metal by about 40 meV per Sc atom) and hcp Zn.", "Our list of phases has no other structure of this formula, so none was compared.", "r²SCAN can give a metal moments that are too large, or that the real one lacks, and can choose the wrong order."], "structure": {"cell": {"a": 3.335, "c": 14.536}, "sites": [["Sc", "1a", 0, 0, 0], ["Sc", "2g", 0, 0, 0.2301], ["Sc", "2h", 0.5, 0.5, 0.3839], ["Zn", "1b", 0, 0, 0.5], ["Zn", "2h", 0.5, 0.5, 0.1163]], "relaxed_in": "r²SCAN", "before_relaxation": {"source": "a calculated one from the Alexandria database", "space_group": "P4/mmm", "cell": {"a": 3.312, "c": 14.888}, "sites": [["Sc", "1a", 0, 0, 0], ["Sc", "2g", 0, 0, 0.2279], ["Sc", "2h", 0.5, 0.5, 0.387], ["Zn", "1b", 0, 0, 0.5], ["Zn", "2h", 0.5, 0.5, 0.113]]}}, "values": {"formation_energy_eV_per_atom": -0.288, "energy_above_hull_meV_per_atom": 35, "cohesive_energy_eV_per_atom": 3.36, "band_gap_eV": 0.0, "states_at_fermi_level_per_eV_per_atom": 0.68, "unenhanced_sommerfeld_coefficient_mJ_per_K2_per_mol_of_atoms": 1.61, "density_g_per_cm3": 4.32, "volume_Å3_per_atom": 20.21, "magnetic_order": "antiferromagnetic", "kind_of_order_is_decided_in_this_method": true, "net_moment_μB_per_formula_unit": 0.0, "dimensions_of_bonding": 3, "is_polar": false, "nearest_neighbours_Å": {"Sc–Zn": 2.88}, "neighbours": {"Sc1": "8 Zn at 2.90 Å and 6 Sc at 3.34 Å", "Sc2": "4 Zn at 2.88 Å and 9 Sc (4 at 3.25 and 5 at 3.34 Å)", "Sc3": "4 Zn at 2.90 Å and 9 Sc (4 at 3.25, 4 at 3.34 and 1 at 3.37 Å)", "Zn1": "8 Sc at 2.90 Å and 4 Zn at 3.34 Å", "Zn2": "8 Sc (4 at 2.88 and 4 at 2.90 Å) and 5 Zn (4 at 3.34 and 1 at 3.38 Å)"}, "lowest_mixture_of_other_formulas": [{"formula": "Sc2Zn", "space_group": "Pnma", "share_of_atoms": 0.75, "formation_energy_eV_per_atom": -0.295, "structure_is_from": "OQMD"}, {"formula": "ScZn", "space_group": "Pm-3m", "share_of_atoms": 0.25, "formation_energy_eV_per_atom": -0.407, "structure_is_from": "the Materials Project"}], "energy_above_that_mixture_meV_per_atom": 35}, "notes_on_the_results": {"notes": ["The relaxed crystal is itself among the listed phases, one from Alexandria."]}, "run_times": {"relaxation_and_ground_state": ["The learned potential PET-MAD, first guess at the structure, which DFT may not use (8 atoms): 13 s on 4 vCPUs (Intel Xeon).", "r²SCAN single point, 9 runs (8 atoms): from 8 s (288 k-points, light settings) to 60 s (576 k-points, spin-polarised) on 4 vCPUs (AMD EPYC), summing to 4.2 min.", "r²SCAN single point, 10 runs (16 atoms, spin-polarised): from 11 s to 33 s (both of those: 144 k-points, light settings) on 16 vCPUs (AMD EPYC), summing to 3.0 min.", "r²SCAN relaxation, 5 runs (spin-polarised): from 20 s (8 atoms, 256 k-points, 6 steps) to 79 s (16 atoms, 288 k-points, 3 steps) on 16 vCPUs (AMD EPYC), summing to 4.0 min.", "r²SCAN single point (8 atoms, 288 k-points, spin-polarised, light settings): 2.0 min on 4 vCPUs (AMD EPYC).", "r²SCAN single point, 3 runs (16 atoms, 144 k-points, spin-polarised, light settings): 25 to 34 s each on 16 vCPUs (AMD EPYC), summing to 86 s.", "r²SCAN single point with band energies (16 atoms, 288 k-points, bands at 100 k-points, spin-polarised): 35 s on 16 vCPUs (AMD EPYC).", "Together these used 2.8 vCPU-hours."]}}